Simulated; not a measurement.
{"property": "XPS core-level shifts at a defect", "host": "wurtzite GaN", "formula": "GaN", "space_group": "P6_3mc", "defect": "Be on a site of Ga", "symbol": "Be_Ga(-1)", "charge": -1, "series": ["Core-level shifts of the host's atoms around a guest on a site of Ga in wurtzite GaN"], "method": "Every value is calculated by DFT, and not measured, in the plane-wave PAW program VASP 6.6.1. The cell has 156 sites, on a lattice from r²SCAN in our DFT code, with one mean-value k-point, a cutoff of 410 eV, a finer grid for the density than usual and the PAW files Be_GW, Ga_d_GW and N. The start is the lowest state of this charge in an earlier search of many sites, shapes and spins, in r²SCAN and HSE06. Its relaxation is in the meta-GGA r²SCAN, as a closed shell. That state's bonds, charges and core levels are used to choose at most three atoms, within 5.5 Å of the defect. On that structure, r²SCAN, the screened hybrid HSE06 and the GGA PBEsol give each one's binding energy as the difference of two total energies (ΔSCF), without and with a whole core hole. Its electron leaves the cell, the valence electrons relax, and the atoms and the other core electrons are held. The hole has no spin, and there is no spin–orbit coupling. Such an energy holds a constant of the PAW file, so only its shift is given, from a reference in the same supercell. Our own code aligns each cell with the perfect one by its far atoms' core levels, and takes out the potential of a charged defect's images, as Kumagai and Oba's point charges (Phys. Rev. B 89, 195205) in the crystal's calculated static permittivity. Bader charges are from critic2, with the smooth valence density summed in the whole density's basins, so they can differ from all-electron ones. The warm-ups start from neutral atoms' density, which in a charged cell draws a harmless warning from VASP's mixer (BRMIX).", "definitions": "A positive shift is to a higher binding energy. It's that between two peaks of one sample, with one Fermi level, in the limit of few defects. A defect that moves the Fermi level also moves all the peaks together, which isn't counted. A charged defect's own potential is counted, with no screening by free carriers or by a nearby defect of the other sign. The initial-state part is from the Kohn–Sham core level in the ground state, and the screening part is the rest, which is negative where the electrons screen the hole better than at the reference. The final state is the one that an SCF with a closed shell reached, and there are no satellites, widths or intensities. Few atoms lie beside a dilute defect, so a shift doesn't show that its peak could be seen. A small v is a vacancy.", "lab_check": "This method missed its lab check, whose mark was a mean miss of 25%. On 36 shifts of a host's atom with one or two known bonds changed, r²SCAN's mean miss was 0.63 eV, or 56% of the measured shifts' mean size (59% in HSE06 and 52% in PBEsol). Of the 34 that were measured at 0.3 eV or more, it gave 33 the right sign and 1 almost no shift, but it gave the smaller shift of Si–H in silicon the wrong sign. All are lines of O, C, Si, Ge or As, so no metal's line was checked, and none was measured at a lone defect in a bulk crystal. They are of the same bond at a surface, at an interface or in a film, where its strain, screening and charge differ. Our shift was too large in 13 of the 14 where our defect was charged (mostly O–H), and too small in 15 of the 22 where it was neutral. On 6 shifts between two forms of a guest, mostly in heavily doped or implanted samples, r²SCAN's mean miss was 2.55 eV (89%), with every sign right. Most of that miss is from two shifts in SiO₂ between forms of opposite charge, which it made about 2.5 times too large.", "known_error": "In our tests in r²SCAN, a cell about twice as large moved 35 shifts at 16 charged defects by a mean 0.02 eV (1.5% of their mean size) and at most 0.08, and 12 shifts at 6 neutral ones by a mean 0.04 eV (6%) and at most 0.15, at a deep defect in silicon. A cutoff of 600 eV with harder PAW files for the light elements moved 20 shifts by a mean 0.01 eV (0.7%). Like atoms' core levels in the perfect cells differ by up to 0.04 eV, and mostly by under 0.01, so a shift of under 0.1 eV means little. Searching 61 defects again, with three times the random moves, found a lower state at 7 of their 183 stable charges (4%).", "notes": ["Be's own line isn't given, as this defect is the reference for Be's other forms in this crystal."], "lines": [{"line": "N 1s", "atom": "N5", "which": "the N whose bonds the defect changes most, or one of several such, which is on or near a site of its own, 1.8 Å from the nearest part of the defect", "neighbours_in_r²SCAN": "1 Be at 1.83 Å and 3 Ga at 1.93 Å", "Bader_charge_in_r²SCAN_e": -1.73, "against": "the line of N in the perfect crystal", "shift_eV": {"r²SCAN": -0.82, "HSE06": -0.84, "PBEsol": -0.79}, "agreement_between_methods": "The three methods agree on the sign. They span 0.05 eV, or 6% of their mean size.", "parts_in_r²SCAN_eV": {"initial_state": -0.87, "screening": 0.05}, "alignment_and_images_included_in_r²SCAN_eV": -0.38, "reference_sites_in_r²SCAN": [{"neighbours": "4 Ga at 1.95 Å", "Bader_charge_e": -1.61}]}, {"line": "Ga 2p", "atom": "Ga6", "which": "of the Ga at and around the defect, the one with the largest initial-state shift, which is on or near a site of its own, 3.1 Å from the nearest part of the defect", "neighbours_in_r²SCAN": "4 N at 1.93 to 1.98 Å", "Bader_charge_in_r²SCAN_e": 1.6, "against": "the line of Ga in the perfect crystal", "shift_eV": {"r²SCAN": -0.46, "HSE06": -0.47, "PBEsol": -0.45}, "agreement_between_methods": "The three methods agree on the sign. They span 0.02 eV, or 4% of their mean size.", "parts_in_r²SCAN_eV": {"initial_state": -0.46, "screening": 0.0}, "alignment_and_images_included_in_r²SCAN_eV": -0.37, "reference_sites_in_r²SCAN": [{"neighbours": "4 N at 1.95 Å", "Bader_charge_e": 1.61}]}], "structure_in_r²SCAN": {"shape": "One Be lies on a 4-fold site of Ga, with 4 N at 1.82 to 1.83 Å.", "largest_force_eV_per_Å": 0.02, "triplet_above_the_closed_shell_at_this_structure_and_k_point_eV": 3.12, "nearest_and_most_shifted_atoms": {"columns": "atom, x, y and z (Å from the defect's middle), Bader charge (e), and initial-state shift (eV; Ga 2p and N 1s) from its own site in the perfect crystal, or for one of the defect's own atoms from its reference", "rows": ["Be1 0.000 0.000 0.000 +1.71 –", "N2 1.489 0.859 -0.602 -1.73 -0.85", "N3 -1.490 0.859 -0.601 -1.73 -0.85", "N4 0.000 -1.722 -0.602 -1.73 -0.85", "N5 0.000 -0.001 1.830 -1.73 -0.87", "Ga6 1.556 0.896 2.540 +1.60 -0.46", "Ga7 -1.555 0.896 2.541 +1.60 -0.46", "Ga8 0.002 -1.797 2.542 +1.60 -0.46", "Ga9 -1.565 0.902 -2.540 +1.60 -0.45", "Ga10 1.563 0.901 -2.541 +1.60 -0.45", "Ga11 -0.001 -1.808 -2.541 +1.60 -0.45", "Ga12 3.120 0.003 -0.012 +1.60 -0.45", "Ga13 -3.121 0.004 -0.009 +1.60 -0.45", "Ga14 1.563 2.702 -0.013 +1.60 -0.45", "Ga15 -1.565 2.702 -0.011 +1.60 -0.45", "Ga16 -1.555 -2.708 -0.009 +1.60 -0.45", "N17 -0.001 -0.002 -3.257 -1.61 -0.50"]}, "primitive_cell_Å": ["3.1839 0.0000 0.0000", "-1.5920 2.7574 0.0000", "0.0000 0.0000 5.1846"], "supercell_matrix": [[3, -1, 1], [-2, -3, 2], [1, -2, -2]], "nearest_image_Å": 12.6}, "run_times": ["r²SCAN relaxation in VASP, with core levels and a triplet's single point (156 atoms): 1,068 s on 16 vCPUs (AMD EPYC).", "r²SCAN relaxation of the perfect cell in VASP, with core levels (156 atoms): 701 s on 16 vCPUs (AMD EPYC).", "r²SCAN single point in VASP, and its Bader charges in critic2, 2 runs (156 atoms): 556 to 605 s each on 16 vCPUs (AMD EPYC).", "r²SCAN single points without a core hole and with each, in VASP, from a semilocal warm-up, 3 runs (156 atoms): 970 to 1,214 s each on 16 vCPUs (AMD EPYC, Intel Xeon).", "HSE06 single point without a core hole, in VASP, from a semilocal warm-up, 2 runs (156 atoms): 2,185 to 3,015 s each on 16 vCPUs (AMD EPYC, Intel Xeon).", "HSE06 single point with a core hole, in VASP, from a semilocal warm-up, 4 runs (156 atoms): 1,786 to 3,049 s each on 16 vCPUs (AMD EPYC, Intel Xeon).", "PBEsol single points without a core hole and with each, in VASP, from a semilocal warm-up, 3 runs (156 atoms): 486 to 920 s each on 16 vCPUs (AMD EPYC, Intel Xeon).", "PBEsol single point without a core hole, in VASP, from a semilocal warm-up (156 atoms): 181 s on 16 vCPUs (Intel Xeon)."]}